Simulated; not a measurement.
{"what": "Modifying a surface, as before an etch: added H, on bare rutile SnO₂(110)", "coverage": "4 H atoms in the cell, which is 3.1 per nm², or 2/3 for each (1×1) cell of the unreconstructed face", "series": "The coverage changes, through 2, 4, 6, 8, 12 and 18 in the cell.", "method": "Plane-wave PAW DFT in our DFT code, with a smooth cutoff centred on 570 eV, a Γ-centred 2×2 mesh, a dipole correction, and Gaussian smearing of 0.02 eV, extrapolated to zero. Slabs and gases were relaxed in r²SCAN+rVV10. RPBE, rev-vdW-DF2 and HSE06 are single points on the r²SCAN+rVV10 structures and lattice, and of those only rev-vdW-DF2 has dispersion. The cell keeps the untreated lattice, so a modified layer can be strained. Energies have no zero-point, thermal or spin–orbit terms, and none is a barrier. Each slab's energy had a search for lower electronic states, spin-polarised ones included (a lighter one in HSE06). Each gas is the lowest of a few shapes, in each functional's own lowest spin, which needn't be the measured ground state.", "starting_surface": "Sn₄₈O₉₆, over 128.8 Å². The slab was cut from the bulk crystal, with 4 trilayers, of which the lowest 2 are held. Its back is bare and relaxed. Binding on this face changes with the number of layers. On the bare slab, split water is bound about 0.1 eV (6%) more weakly than with five or six.", "search": "Basin hopping with short anneals, on the learned potentials PET-MAD-XS and PET-MAD-S (1.6), which have no spin, tried 4,514 structures, with the added atoms on the surface, in its bonds and beneath it. From the lowest, 400 more were tried on another learned potential. The lowest structures at a lower coverage (repeated at other sites) were also tried here, first on a learned potential. The surface's own atoms could move, but none was added or lost. A structure didn't count if a molecule had come off (but for a hydride that hydrogen bonds hold), if two like added atoms had bonded, if one lay among the held atoms, or if it stood over 6 Å above the starting top. DFT calculated 20 of them and relaxed 20, with PET-MAD-S choosing the optimiser's steps. The lowest in this cell needn't be the real surface's form, nor one that it can reach.", "known_errors": "This surface's values haven't been checked against measurements. On elemental metals, r²SCAN+rVV10 overbound 14 measured adatoms by a mean 12% of their bonds (0.41 eV), and RPBE erred by 5%. Against nine measured enthalpies of reactions among main-group gases, the bare electronic energies were off by a mean 2% (0.16 eV) in r²SCAN+rVV10, 8% in RPBE, 5% in rev-vdW-DF2 and 2% in HSE06. Against four of tungsten's fluorides, which also lack spin–orbit coupling, r²SCAN+rVV10 overbound by a mean 7% (0.9 eV). Removal energies haven't been checked against measurements, and aren't etch rates. They can jump by several eV between coverages, with how well the hole heals. Of about 1,600 whose remaining atoms another calculation also reached, a fifth were over 10% lower with the rest in its lowest known form. RPBE's removal energies can be far below the others'. In one test each on Si, TiN and HfO₂, relaxing the slabs in RPBE at its own volume raised them by 1, 5 and 19% (up to 0.65 eV), which closed under a fifth of that difference. A second search, twice as hard and from another seed, ended over 0.05 eV a cell above or below the first in 3 of 78 plain overlayers, and in 33 of 76 rebuilt layers. Those 33 differed by a median 3% of the mean reaction energy (0.04 eV), and four by over 10%. On the same structures and one k-point, VASP differed from our DFT code by a mean 0.7% in both 173 reaction energies (0.01 eV) and 100 removal energies (0.03 eV). Lower structures can still have been missed. A rebuilt layer's shift of levels depends on the structure that its search ended in, which all the methods share. In 76 such layers a second search moved it by a mean 22% (0.24 eV) in r²SCAN+rVV10, and by up to 2 eV, with a change of sign. It moved 78 plain overlayers' shifts by a mean 4%, and seven of those by 0.05 to 0.5 eV.", "doubts": ["Some of these results are doubtful; see the notes after them."], "lowest_structure_in_r²SCAN+rVV10": "Back bonds broken in the cell: 3. Added atoms that lie beneath a neighbour, other than H on N, O or a halogen: 0. Atoms other than H, N, O, S and halogens that lie over 1.2 Å from the starting places that they best match: 1 Sn (up to 1.9 Å; 1 lifted by over 1.5 Å, and at most 1.7). New bonds among the surface's own atoms: 1 Sn–O.", "reaction_energies_eV (negative is downhill)": [{"reaction": "1/2 H₂(g) → H(surface)", "mean_from_the_starting_surface": {"r²SCAN+rVV10": -0.94, "RPBE": -0.99, "rev-vdW-DF2": -1.09, "HSE06": -0.94}, "methods_on_its_sign": "they agree", "mean_from_2_to_4_in_the_cell": {"r²SCAN+rVV10": -0.8, "RPBE": -0.95, "rev-vdW-DF2": -0.94, "HSE06": -0.89}}, {"reaction": "H(g) → H(surface)", "mean_from_the_starting_surface": {"r²SCAN+rVV10": -3.28, "RPBE": -3.28, "rev-vdW-DF2": -3.52, "HSE06": -3.21}, "methods_on_its_sign": "they agree"}], "taking_off_an_atom": {"about": "The energy to take one atom of the surface into the gas, alone or with ligands from within 5 Å. PET-MAD-S ranked up to 12 unlike atoms that have enough within that reach, mostly with only their own and the nearest others, and DFT relaxed what the easiest of those left behind. That had no further search, so each value is an upper bound on its reaction's energy in this cell. A lone atom was taken from a modified site. Bonds and moves are net changes, since a like atom can drop into the hole. Only these products were tried.", "from_this_surface": [{"leaves_as": "H₂O(g)", "its_unpaired_electrons_in_r²SCAN+rVV10": 0, "energy_eV": {"r²SCAN+rVV10": 2.63, "RPBE": 1.58, "rev-vdW-DF2": 2.19, "HSE06": 2.23}, "methods_on_the_sign": "they agree", "bonds_cut": {"Sn–O": 2, "O–H": 1}, "its_ligands": "It had 1 of its 2 ligands, and took 1 from other atoms.", "atoms_tried": 6, "largest_move_of_the_rest_Å": 0.31, "doubts": ["Some of these results are doubtful; see the notes after them."], "notes_on_the_results": {"doubts": ["It has little or no gap in r²SCAN+rVV10, and the mesh was chosen for a slab with one.", "In r²SCAN+rVV10, aligned at the held atoms, its highest filled level lies at +0.3 eV from the starting surface's lowest empty one, so electrons have probably gone into the conduction band. The step to the next level is then no true gap, and the energy may depend more than usual on the cell, the mesh and the functional."]}}]}, "the_modified_layer": {"about": "All in r²SCAN+rVV10, as means over each group. For the surface's own atoms, two numbers are the values before and after the modification. Bonds are judged by distance. A back bond joins two of the starting surface's atoms, other than H and terminal groups, and counts as broken once it's 25% longer or another atom has gone into it. ICOHP (more negative for a stronger covalent bond, and not a bond energy) and the bond order ICOBI come from our DFT code's own, still provisional projection, and compare only between bonds of the same elements. Bader's charges are left out where their basins are in doubt. Löwdin's depend on the projection, and show only trends.", "added_atoms": [{"atoms": "4 H, bonded to 1 O", "height_over_those_Å": 0.61, "Bader_charge_e": 0.6, "Löwdin_charge_e": 0.41, "H–O": {"length_Å": 0.968, "ICOHP_eV": -9.24, "ICOBI": 0.79}}], "lowest_and_highest_added_atom_over_the_starting_top_Å": [-2.82, 0.75], "mean_distance_to_the_nearest_like_added_atom_Å": {"H": 3.64}, "the_surface's_atoms": [{"atoms": "4 O, bonded to 1 H of the added atoms", "rise_Å": 0.08, "Bader_charge_e": [-1.25, -1.25], "change_of_Löwdin_charge_e": 0.09, "back_bonds_an_atom": {"before": 2.2, "kept": 2.0, "broken": 0.2}, "kept_back_bonds": {"to": "Sn", "length_Å": [2.005, 2.132], "ICOHP_eV": [-5.63, -3.86], "ICOBI": [0.626, 0.413]}}], "broken_back_bonds_in_the_cell": 3}, "levels_eV": {"about": "The edges are the highest filled and lowest empty levels on the mesh, from the vacuum over the top face. The whole slab's are often states of its untreated back, so the upper half's take only levels with a third or more of their weight above about the starting slab's middle, and can jump by 1 eV or more as a level crosses that share. They are a thin slab's, which may be surface states, and aren't the bulk's ionisation energy or electron affinity.", "edges": {"r²SCAN+rVV10": {"before": {"whole_slab": [-7.85, -6.41], "upper_half": [-7.85, -6.41]}, "after": "little or no gap, with the Fermi level at -4.25"}, "HSE06": {"before": {"whole_slab": [-8.66, -6.23], "upper_half": [-8.66, -6.23]}, "after": "little or no gap, with the Fermi level at -4.15"}}, "rise_of_the_vacuum_level_over_the_held_atoms'_potential": {"r²SCAN+rVV10": -1.79, "RPBE": -1.72, "rev-vdW-DF2": -1.75, "HSE06": -1.74}}, "other_structures": {"others_that_r²SCAN+rVV10_relaxed_to_within_0.01_to_0.2_eV_a_cell": 8, "some_with_other_sites_or_bonds (which needn't be the next lowest)": [{"r²SCAN+rVV10_energy_above_this_one_eV_a_cell": 0.01, "added_atoms": "4 H bonded to 1 O. Broken bonds of the surface's own: 1."}, {"r²SCAN+rVV10_energy_above_this_one_eV_a_cell": 0.52, "added_atoms": "3 H bonded to 1 O; 1 H bonded to 1 Sn. Broken bonds of the surface's own: 0."}]}, "structure": {"about": "Relaxed in r²SCAN+rVV10, in Cartesian Å, and without its 78 deepest atoms.", "cell": [[11.709, 0.0, 0.0], [4.018, 10.997, 0.0], [0.0, 0.0, 32.0]], "added": ["H 2.83 1.36 15.64", "H 8.23 5.14 15.63", "H 5.74 2.96 15.42", "H 7.54 0.38 12.06"], "others": ["Sn 7.64 0.23 15.02", "O 7.81 5.70 14.98", "O 2.44 1.95 14.98", "O 5.25 3.66 14.96", "O 12.91 9.44 14.89", "O 4.01 10.97 14.89", "O 10.52 7.33 14.89", "O 7.84 3.05 14.00", "O 4.92 1.01 14.00", "O 13.01 6.52 13.68", "O 3.91 8.34 13.68", "O 5.43 6.27 13.66", "O 2.73 4.38 13.66", "Sn 11.79 8.23 13.65", "Sn 14.43 10.07 13.65", "O 10.32 4.70 13.65", "O 6.54 10.25 13.65", "Sn 9.24 6.50 13.63", "Sn 1.21 0.88 13.63", "O 10.62 9.97 13.62", "O 9.18 0.78 13.62", "O 8.02 8.20 13.61", "O 11.74 2.61 13.61", "Sn 3.92 2.69 13.59", "Sn 6.61 4.57 13.59", "Sn 3.35 6.37 13.38", "Sn 12.36 4.57 13.37", "Sn 5.96 8.28 13.37", "Sn 9.68 2.73 13.34", "Sn 8.62 10.17 13.34", "O 5.25 3.66 12.31", "O 2.55 1.81 12.31", "O 7.91 5.55 12.31", "O 13.14 9.11 12.29", "O 15.71 10.95 12.23", "O 10.53 7.33 12.23", "O 7.14 0.95 11.38", "O 12.40 4.58 11.37", "O 5.94 8.25 11.37", "O 3.33 6.40 11.37", "O 8.56 10.11 11.35", "O 9.76 2.76 11.35", "Sn 13.12 9.14 10.23", "Sn 5.24 3.66 10.23", "Sn 2.61 1.82 10.23", "Sn 7.87 5.50 10.23", "O 3.18 3.81 10.21", "O 5.81 5.65 10.21", "O 4.68 1.67 10.21", "O 7.30 3.51 10.21", "Sn 15.72 10.99 10.21", "Sn 10.49 7.33 10.21", "O 11.06 9.33 10.18", "O 9.63 0.15 10.18", "O 12.26 1.99 10.18", "O 8.43 7.49 10.18", "O 6.08 10.84 10.17", "O 9.92 5.34 10.17", "O 12.55 7.17 10.15", "O 3.46 9.00 10.15", "Sn 2.01 5.49 10.02", "Sn 4.63 7.32 10.02", "Sn 11.10 3.67 10.02", "Sn 7.25 9.16 10.02", "Sn 9.87 10.99 10.00", "Sn 8.48 1.83 10.00"]}, "notes_on_the_results": {"doubts": ["It has little or no gap in r²SCAN+rVV10, and the mesh was chosen for a slab with one.", "In r²SCAN+rVV10, aligned at the held atoms, its highest filled level lies at +0.4 eV from the starting surface's lowest empty one, so electrons have probably gone into the conduction band. The step to the next level is then no true gap, and the energy may depend more than usual on the cell, the mesh and the functional."]}, "run_times": ["r²SCAN+rVV10 relaxation of the starting surface in our DFT code, with other functionals' single points (144 atoms): 1,096 s on 16 vCPUs (AMD EPYC).", "r²SCAN+rVV10 relaxations of a gas in our DFT code, with other functionals' single points, 3 runs (1 to 3 atoms): 29 to 800 s each on 8 vCPUs (AMD EPYC).", "relaxations with the treatment undone, on the learned potential PET-MAD-S (1.6): 54 s on 16 vCPUs (AMD EPYC 9755).", "HSE06 single points in our DFT code, from r²SCAN+rVV10's states (144 atoms): 2,772 s on 32 vCPUs (AMD EPYC 9755).", "basin hopping on the learned potentials PET-MAD-XS and PET-MAD-S (1.6), 2 runs (148 atoms): 1,601 to 2,098 s each on 16 vCPUs (AMD EPYC).", "random changes to structures, with no calculation, 2 runs: 12 to 13 s each on 4 vCPUs (Intel Xeon).", "relaxations with a learned potential, and not DFT, 3 runs (148 atoms): 3 to 26 s each on one shared H100.", "r²SCAN+rVV10 relaxations of a coverage's candidates in our DFT code, with other functionals' single points (148 atoms): 15,792 s on 16 vCPUs (Intel Xeon).", "r²SCAN+rVV10 relaxations of the surfaces that products leave behind, in our DFT code, with other functionals' single points (145 atoms): 7,663 s on 16 vCPUs (Intel Xeon).", "HSE06 single points in our DFT code, from r²SCAN+rVV10's states (148 atoms): 201 s on one H100."]}